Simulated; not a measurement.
{"formula": "AuAsTe2", "space_group": "P2", "property": "band gap", "method": {"name": "HSE06, without phonons or spin–orbit coupling, but for the values that name the coupling", "program": "dft", "known_error": "In our tests on 27 semiconductors to which it gave under 1 eV, HSE06 missed the measured gap by 0.2 eV on average."}, "notes": ["HSE06's band edges were sought on its k-mesh, at points where the ground state's bands lie at or near their edges, and where its own levels pointed to a narrower gap. So a place that symmetry doesn't fix is usually taken from those bands, and is only rough.", "The change that spin–orbit coupling makes to the gap is from HSE06 made self-consistent with it.", "Coordinates of k are in the reciprocal axes of the conventional cell."], "values": {"band_gap_eV": 0.9, "gap_type": "indirect", "valence_top_at": "zone-boundary point k = (0, 0.5, 0)", "conduction_bottom_at": "near k = (0.21, 0.2, −0.14)", "least_direct_gap_eV": 1.11, "least_direct_gap_at": "zone-boundary point k = (0, 0.5, 0)", "band_gap_with_spin_orbit_eV": 0.87, "least_direct_gap_with_spin_orbit_eV": 1.1}, "structure": {"cell": {"a": 7.119, "b": 4.428, "c": 7.707, "beta": 97.41}, "sites": [["Au", "2e", 0.2164, 0, 0.5049], ["As", "1a", 0, 0.8527, 0], ["As", "1c", 0.5, 0.1253, 0], ["Te", "2e", 0.1893, 0.2677, 0.2075], ["Te", "2e", 0.3081, 0.7173, 0.7943]], "relaxed_in": "r²SCAN+rVV10", "starting_structure": "a calculated one from the Alexandria database"}, "ground_state": {"method": "r²SCAN+rVV10", "program": "dft", "energy_above_hull_meV_per_atom": 123, "band_gap_eV": 0.61, "band_gap_with_spin_orbit_eV": 0.58, "magnetic_order": "none"}, "run_times": {"this_property": ["HSE06 single point with band energies, 2 runs (8 atoms): 21 s (18 k-points, bands at 2 k-points) and 36 s (64 k-points, bands at 4 k-points) on 16 vCPUs (AMD EPYC).", "HSE06+SOC single point with band energies (8 atoms, 18 k-points, bands at 2 k-points): 1.8 min on 16 vCPUs (AMD EPYC).", "Together these used 44 vCPU-minutes."]}}